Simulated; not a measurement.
{"material": "TiAl₂ on GaSb(001)", "family": "metallic compounds on III–V and II–VI semiconductors", "design": {"semiconductor": "GaSb", "face": "(001)", "contact": "TiAl2"}, "name": "TiAl₂ on GaSb(001)", "semiconductor": "GaSb", "semiconductor_face": "(001)", "contact": "TiAl2", "contact_structure": "relaxed from COD 1528043", "contact_space_group": "Cmmm", "spin": "none, so any magnetic order is left out", "terminating_element": null, "segregated_element": null, "method": "Periodic cells of alternating semiconductor and contact, each with two interfaces and its own orientation of the contact, which takes the strain. The learned potential PET-MAD chose each cell's endings and arrangement. Our DFT code then relaxed all but the semiconductor's middle in r²SCAN (PAW, 480 eV). A barrier joins r²SCAN's Fermi level to the bulk's HSE06 band edges through the electrostatic potential in that middle, with spin–orbit coupling in the valence edge. It and the interface energy are means of the cell's two interfaces. The interface energy is against the bulk semiconductor and the strained contact, whose strain energy is the learned potential's, at the chemical potentials given, and against the pure element for any added atoms. A relaxation has settled once its forces are under 0.12 eV/Å and the next step promises under 0.03 eV, or once they are under 0.35 eV/Å and two steps have gained under 0.03 eV.", "check_against_measurements": {"summary": "This method failed its comparison with measurements on such contacts. Against 47 published barriers of cleanly laid contacts on III–V crystals, nearly all pure metals and two on an antimony-covered face, it was 0.30 eV off (root mean square), and 0.19 eV too low on average. The difference between two contacts on one crystal was 0.22 eV off, which is worse than the 0.17 eV of predicting none, though the difference between two semiconductors under one metal did beat that. These compounds, the ordered alloys and interface energies are unchecked. So these values are this method's, and aren't known to be a real contact's.", "properties": {}}, "notes": ["every interface is clean and at 0 K; the search lets the outer 3 to 4 Å of each crystal mix, which for a reactive metal can take up most or all of the contact, as that may be only 11 Å thick", "the search is short and can miss the lowest arrangement, and the barriers have no image lowering or band bending", "the k-mesh is shifted to leave out the zone's centre, so states at a band's very edge aren't sampled; a negative barrier means that the Fermi level lies in the band, and its size is rough", "VASP supplied the band edges' small steps from the k-mesh to the true extrema, and the spin–orbit shift"], "caution": "Some of these results are doubtful; see the notes after them.", "electron_barrier_eV": 0.34, "hole_barrier_eV": 0.19, "hse06_band_gap_eV": 0.54, "interface_energy_J_per_m2": 1.12, "values_are": "means over the cells", "cells_without_a_result": 0, "barrier_standard_error_eV": 0.08, "barrier_standard_error_is": "from the 0.14 eV by which such a contact's cells usually scatter", "chemical_potentials_against_the_elements_eV": {"Ga": -0.23, "Sb": -0.23, "Ti": -0.71, "Al": -0.36}, "cells": [{"contact_face": "(010)", "contact_strains_percent": [-0.9, -2.8], "area_angstrom2": 75.2, "formula": "Al57Ga32Sb34Ti30", "electron_barrier_eV": 0.43, "hole_barrier_eV": 0.11, "interface_energy_J_per_m2": 1.12, "rough_electron_barriers_at_the_semiconductors_upper_and_lower_faces_from_the_field_in_its_middle_eV": [0.53, 0.33], "k_mesh": [4, 4, 1], "largest_force_eV_per_angstrom": 0.057, "relaxation_settled": true, "thickest_mixed_layer_angstrom": 0.0, "contact_atoms": 87, "contact_atoms_over_3.6_angstrom_from_the_semiconductors": 59, "structure_from_the_learned_potential": {"lattice_angstrom": [[8.672, 0.0, 0.0], [0.0, 8.672, 0.0], [2.29, -0.595, 42.831]], "species": ["Al", "Al", "Al", "Al", "Al", "Al", "Al", "Al", "Al", "Al", "Ti", "Ti", "Ti", "Al", "Ti", "Ti", "Al", "Al", "Al", "Sb", "Ga", "Ga", "Sb", "Ga", "Ga", "Sb", "Sb", "Sb", "Sb", "Sb", "Ga", "Ga", "Ga", "Ga", "Sb", "Sb", "Sb", "Sb", "Ga", "Ga", "Ga", "Ga", "Sb", "Sb", "Sb", "Sb", "Ga", "Ga", "Ga", "Ga", "Sb", "Sb", "Sb", "Sb", "Ga", "Ga", "Ga", "Ga", "Sb", "Sb", "Sb", "Sb", "Ga", "Ga", "Ga", "Ga", "Sb", "Sb", "Sb", "Sb", "Ga", "Ga", "Ga", "Ga", "Sb", "Sb", "Sb", "Sb", "Ga", "Ga", "Ga", "Ga", "Sb", "Sb", "Sb", "Al", "Ti", "Al", "Al", "Ti", "Ti", "Ti", "Ti", "Al", "Al", "Al", "Al", "Al", "Al", "Al", "Al", "Al", "Al", "Ti", "Ti", "Ti", "Ti", "Ti", "Al", "Al", "Al", "Al", "Al", "Al", "Al", "Al", "Al", "Al", "Ti", "Ti", "Ti", "Ti", "Ti", "Al", "Al", "Al", "Al", "Al", "Al", "Al", "Al", "Al", "Al", "Ti", "Ti", "Ti", "Ti", "Ti", "Al", "Al", "Al", "Al", "Al", "Al", "Al", "Al", "Al", "Al", "Ti", "Ti", "Ti", "Ti", "Ti"], "cartesian_positions_angstrom": [[3.437, 8.015, -16.186], [2.57, 5.383, -16.184], [4.298, 1.939, -16.179], [5.194, 4.543, -16.164], [6.073, 7.157, -16.158], [0.813, 0.209, -16.149], [7.809, 3.683, -16.148], [8.648, 6.264, -16.137], [6.922, 1.092, -16.134], [1.696, 2.789, -16.127], [1.76, 7.098, -14.314], [5.146, 0.192, -14.302], [3.428, 3.667, -14.265], [6.025, 2.859, -14.192], [6.916, 5.426, -14.195], [-0.009, 1.979, -14.12], [7.828, 7.993, -14.067], [2.522, 1.004, -14.063], [0.871, 4.603, -14.01], [4.303, 6.274, -13.63], [6.993, 0.984, -12.243], [7.644, 3.56, -12.238], [4.37, 1.957, -12.163], [1.496, 2.376, -11.812], [1.442, 6.608, -11.705], [7.365, 6.336, -11.431], [2.028, 0.13, -10.152], [2.042, 4.437, -10.122], [6.553, 8.653, -9.854], [6.593, 4.098, -9.826], [4.176, 0.016, -8.552], [4.214, 4.326, -8.542], [0.078, 0.028, -8.391], [0.084, 4.331, -8.352], [4.323, 6.511, -6.972], [4.32, 2.168, -6.951], [0.01, 6.522, -6.875], [0.018, 2.168, -6.847], [6.504, 2.168, -5.366], [6.504, 6.504, -5.366], [2.168, 2.168, -5.366], [2.168, 6.504, -5.366], [6.504, 4.336, -3.833], [6.504, 8.672, -3.833], [2.168, 4.336, -3.833], [2.168, 8.672, -3.833], [0.0, 0.0, -2.3], [0.0, 4.336, -2.3], [4.336, 0.0, -2.3], [4.336, 4.336, -2.3], [0.0, 2.168, -0.766], [0.0, 6.504, -0.766], [4.336, 2.168, -0.766], [4.336, 6.504, -0.766], [2.168, 6.504, 0.766], [2.168, 2.168, 0.766], [6.504, 6.504, 0.766], [6.504, 2.168, 0.766], [2.168, 8.672, 2.3], [2.168, 4.336, 2.3], [6.504, 8.672, 2.3], [6.504, 4.336, 2.3], [4.336, 4.336, 3.833], [4.336, 0.0, 3.833], [0.0, 4.336, 3.833], [0.0, 0.0, 3.833], [4.336, 6.504, 5.366], [4.336, 2.168, 5.366], [0.0, 6.504, 5.366], [0.0, 2.168, 5.366], [6.48, 2.169, 6.965], [6.522, 6.496, 6.878], [2.184, 2.212, 6.932], [2.147, 6.451, 6.877], [2.249, 8.61, 8.386], [6.45, 8.594, 8.488], [6.506, 4.413, 8.487], [2.252, 4.379, 8.516], [0.052, 0.113, 9.874], [0.006, 4.622, 10.03], [4.348, 7.88, 10.091], [4.479, 5.027, 10.205], [3.915, 2.143, 10.544], [8.312, 2.229, 11.592], [1.384, 7.335, 11.941], [6.634, 5.678, 12.327], [4.036, 6.538, 12.448], [3.08, 3.989, 12.452], [4.889, 0.435, 12.46], [5.761, 3.054, 12.56], [7.524, 8.305, 12.578], [0.485, 4.782, 12.612], [2.178, 1.379, 12.629], [4.867, 4.818, 14.453], [5.738, 7.384, 14.454], [3.159, 8.288, 14.469], [7.444, 3.938, 14.479], [3.998, 2.225, 14.486], [2.28, 5.698, 14.484], [6.585, 1.336, 14.491], [8.315, 6.539, 14.494], [0.519, 0.484, 14.511], [1.391, 3.092, 14.522], [3.998, 6.552, 16.388], [7.467, 8.277, 16.379], [5.733, 3.078, 16.396], [2.264, 1.336, 16.387], [0.526, 4.819, 16.379], [4.868, 0.472, 16.566], [8.331, 2.212, 16.592], [6.596, 5.678, 16.572], [3.131, 3.949, 16.569], [1.396, 7.414, 16.576], [3.131, 8.284, 18.475], [6.598, 1.34, 18.476], [4.864, 4.814, 18.476], [1.397, 3.081, 18.473], [8.331, 6.547, 18.471], [5.731, 7.415, 18.663], [0.53, 0.477, 18.667], [7.465, 3.946, 18.667], [3.998, 2.212, 18.662], [2.263, 5.683, 18.661], [4.864, 0.479, 20.577], [8.333, 2.214, 20.579], [6.599, 5.683, 20.578], [3.13, 3.949, 20.576], [1.396, 7.418, 20.576], [7.466, 8.284, 20.579], [2.263, 1.347, 20.578], [0.529, 4.816, 20.577], [5.731, 3.079, 20.58], [3.997, 6.549, 20.577], [5.733, 7.414, 22.489], [0.532, 0.48, 22.491], [7.468, 3.948, 22.489], [3.996, 2.21, 22.49], [2.265, 5.682, 22.49], [6.6, 1.346, 22.684], [1.395, 3.084, 22.68], [8.337, 6.551, 22.678], [4.864, 4.813, 22.679], [3.132, 8.279, 22.679], [4.861, 0.48, 24.576], [8.338, 2.214, 24.587], [6.603, 5.68, 24.566], [3.132, 3.944, 24.577], [1.4, 7.416, 24.581], [7.472, 8.278, 24.769], [2.264, 1.344, 24.761], [0.532, 4.823, 24.774], [5.733, 3.083, 24.772], [4.0, 6.542, 24.778]]}, "structure_relaxed_in_r2scan": {"lattice_angstrom": [[8.672, 0.0, 0.0], [0.0, 8.672, 0.0], [2.307, -0.585, 42.837]], "species": ["Al", "Al", "Al", "Al", "Al", "Al", "Al", "Al", "Al", "Al", "Ti", "Ti", "Ti", "Al", "Ti", "Ti", "Al", "Al", "Al", "Sb", "Ga", "Ga", "Sb", "Ga", "Ga", "Sb", "Sb", "Sb", "Sb", "Sb", "Ga", "Ga", "Ga", "Ga", "Sb", "Sb", "Sb", "Sb", "Ga", "Ga", "Ga", "Ga", "Sb", "Sb", "Sb", "Sb", "Ga", "Ga", "Ga", "Ga", "Sb", "Sb", "Sb", "Sb", "Ga", "Ga", "Ga", "Ga", "Sb", "Sb", "Sb", "Sb", "Ga", "Ga", "Ga", "Ga", "Sb", "Sb", "Sb", "Sb", "Ga", "Ga", "Ga", "Ga", "Sb", "Sb", "Sb", "Sb", "Ga", "Ga", "Ga", "Ga", "Sb", "Sb", "Sb", "Al", "Ti", "Al", "Al", "Ti", "Ti", "Ti", "Ti", "Al", "Al", "Al", "Al", "Al", "Al", "Al", "Al", "Al", "Al", "Ti", "Ti", "Ti", "Ti", "Ti", "Al", "Al", "Al", "Al", "Al", "Al", "Al", "Al", "Al", "Al", "Ti", "Ti", "Ti", "Ti", "Ti", "Al", "Al", "Al", "Al", "Al", "Al", "Al", "Al", "Al", "Al", "Ti", "Ti", "Ti", "Ti", "Ti", "Al", "Al", "Al", "Al", "Al", "Al", "Al", "Al", "Al", "Al", "Ti", "Ti", "Ti", "Ti", "Ti"], "cartesian_positions_angstrom": [[3.421, 8.004, -16.188], [2.548, 5.373, -16.185], [4.268, 1.924, -16.166], [5.16, 4.534, -16.154], [6.049, 7.141, -16.158], [0.801, 0.198, -16.142], [7.777, 3.674, -16.141], [8.624, 6.246, -16.148], [6.897, 1.075, -16.14], [1.677, 2.784, -16.125], [1.736, 7.06, -14.327], [5.107, 0.165, -14.296], [3.407, 3.669, -14.252], [5.994, 2.851, -14.183], [6.874, 5.444, -14.193], [-0.038, 1.95, -14.151], [7.808, 7.98, -14.076], [2.506, 0.995, -14.075], [0.832, 4.579, -14.019], [4.267, 6.25, -13.617], [6.948, 0.968, -12.298], [7.621, 3.534, -12.249], [4.335, 1.928, -12.163], [1.467, 2.41, -11.829], [1.488, 6.656, -11.682], [7.409, 6.356, -11.42], [2.043, 0.152, -10.139], [2.06, 4.468, -10.125], [6.56, 8.662, -9.881], [6.634, 4.142, -9.815], [4.194, 0.024, -8.548], [4.219, 4.31, -8.546], [0.077, 0.048, -8.389], [0.119, 4.344, -8.332], [4.326, 6.505, -6.981], [4.328, 2.166, -6.945], [0.013, 6.535, -6.874], [0.017, 2.179, -6.842], [6.504, 2.168, -5.366], [6.504, 6.504, -5.366], [2.168, 2.168, -5.366], [2.168, 6.504, -5.366], [6.504, 4.336, -3.833], [6.504, 8.672, -3.833], [2.168, 4.336, -3.833], [2.168, 8.672, -3.833], [0.0, 0.0, -2.3], [0.0, 4.336, -2.3], [4.336, 0.0, -2.3], [4.336, 4.336, -2.3], [0.0, 2.168, -0.766], [0.0, 6.504, -0.766], [4.336, 2.168, -0.766], [4.336, 6.504, -0.766], [2.168, 6.504, 0.766], [2.168, 2.168, 0.766], [6.504, 6.504, 0.766], [6.504, 2.168, 0.766], [2.168, 8.672, 2.3], [2.168, 4.336, 2.3], [6.504, 8.672, 2.3], [6.504, 4.336, 2.3], [4.336, 4.336, 3.833], [4.336, 0.0, 3.833], [0.0, 4.336, 3.833], [0.0, 0.0, 3.833], [4.336, 6.504, 5.366], [4.336, 2.168, 5.366], [0.0, 6.504, 5.366], [0.0, 2.168, 5.366], [6.479, 2.189, 6.962], [6.522, 6.493, 6.856], [2.191, 2.191, 6.933], [2.15, 6.453, 6.867], [2.198, 8.598, 8.394], [6.408, 8.596, 8.438], [6.524, 4.431, 8.487], [2.24, 4.375, 8.492], [-0.023, 0.07, 9.874], [0.031, 4.653, 10.041], [4.312, 7.871, 10.052], [4.455, 5.045, 10.174], [3.961, 2.153, 10.576], [8.33, 2.217, 11.577], [1.358, 7.331, 11.96], [6.634, 5.696, 12.336], [4.025, 6.552, 12.452], [3.086, 3.997, 12.452], [4.919, 0.432, 12.455], [5.778, 3.044, 12.583], [7.546, 8.306, 12.64], [0.477, 4.78, 12.633], [2.186, 1.409, 12.633], [4.871, 4.822, 14.452], [5.741, 7.392, 14.472], [3.153, 8.283, 14.465], [7.444, 3.937, 14.496], [3.998, 2.226, 14.494], [2.273, 5.696, 14.49], [6.602, 1.346, 14.498], [8.317, 6.538, 14.503], [0.531, 0.491, 14.525], [1.386, 3.086, 14.525], [3.998, 6.554, 16.398], [7.47, 8.278, 16.378], [5.723, 3.084, 16.399], [2.273, 1.334, 16.392], [0.527, 4.823, 16.382], [4.872, 0.477, 16.574], [8.33, 2.216, 16.609], [6.599, 5.681, 16.588], [3.126, 3.948, 16.576], [1.399, 7.412, 16.585], [3.131, 8.283, 18.477], [6.6, 1.344, 18.486], [4.866, 4.816, 18.477], [1.394, 3.08, 18.482], [8.336, 6.547, 18.479], [5.736, 7.422, 18.68], [0.525, 0.479, 18.692], [7.468, 3.943, 18.689], [3.999, 2.21, 18.678], [2.263, 5.679, 18.678], [4.865, 0.478, 20.584], [8.333, 2.213, 20.592], [6.598, 5.68, 20.582], [3.131, 3.947, 20.58], [1.398, 7.416, 20.583], [7.465, 8.281, 20.587], [2.264, 1.345, 20.582], [0.528, 4.816, 20.586], [5.733, 3.081, 20.586], [3.998, 6.548, 20.579], [5.73, 7.412, 22.481], [0.529, 0.479, 22.49], [7.464, 3.947, 22.493], [3.996, 2.212, 22.49], [2.268, 5.685, 22.481], [6.598, 1.342, 22.692], [1.394, 3.079, 22.69], [8.334, 6.55, 22.685], [4.864, 4.815, 22.68], [3.131, 8.283, 22.688], [4.859, 0.477, 24.578], [8.335, 2.209, 24.591], [6.596, 5.681, 24.57], [3.134, 3.948, 24.575], [1.4, 7.417, 24.581], [7.471, 8.277, 24.784], [2.262, 1.345, 24.78], [0.525, 4.817, 24.777], [5.733, 3.076, 24.783], [3.994, 6.548, 24.794]]}}, {"contact_face": "(001)", "contact_strains_percent": [4.5, 1.6], "area_angstrom2": 75.2, "formula": "Al48Ga33Sb37Ti24", "electron_barrier_eV": 0.29, "hole_barrier_eV": 0.25, "interface_energy_J_per_m2": 1.05, "rough_electron_barriers_at_the_semiconductors_upper_and_lower_faces_from_the_field_in_its_middle_eV": [0.48, 0.1], "k_mesh": [4, 4, 1], "largest_force_eV_per_angstrom": 0.068, "relaxation_settled": true, "thickest_mixed_layer_angstrom": 0.4, "contact_atoms": 72, "contact_atoms_over_3.6_angstrom_from_the_semiconductors": 50, "structure_from_the_learned_potential": {"lattice_angstrom": [[8.672, 0.0, 0.0], [0.0, 8.672, 0.0], [0.193, 2.014, 42.385]], "species": ["Ti", "Ti", "Al", "Al", "Ti", "Al", "Ti", "Ti", "Ti", "Al", "Al", "Al", "Al", "Al", "Al", "Al", "Sb", "Al", "Sb", "Sb", "Sb", "Sb", "Ga", "Ga", "Ga", "Ga", "Sb", "Sb", "Sb", "Sb", "Ga", "Ga", "Ga", "Ga", "Sb", "Sb", "Sb", "Sb", "Ga", "Ga", "Ga", "Ga", "Sb", "Sb", "Sb", "Sb", "Ga", "Ga", "Ga", "Ga", "Sb", "Sb", "Sb", "Sb", "Ga", "Ga", "Ga", "Ga", "Sb", "Sb", "Sb", "Sb", "Ga", "Ga", "Ga", "Ga", "Sb", "Sb", "Sb", "Sb", "Ga", "Ga", "Ga", "Ga", "Sb", "Sb", "Sb", "Sb", "Ga", "Ga", "Sb", "Sb", "Sb", "Sb", "Al", "Ga", "Ga", "Ga", "Ti", "Ti", "Ti", "Ti", "Al", "Ti", "Ti", "Al", "Al", "Al", "Al", "Al", "Al", "Al", "Al", "Al", "Al", "Al", "Ti", "Ti", "Ti", "Ti", "Ti", "Ti", "Al", "Al", "Al", "Al", "Al", "Al", "Al", "Al", "Al", "Al", "Al", "Al", "Ti", "Ti", "Ti", "Ti", "Ti", "Ti", "Al", "Al", "Al", "Al", "Al", "Al", "Al", "Al", "Al", "Al", "Al", "Al"], "cartesian_positions_angstrom": [[8.621, 7.151, -17.476], [0.138, 1.502, -17.479], [0.022, 4.323, -17.389], [5.79, 7.2, -17.366], [3.006, 7.361, -17.364], [2.968, 1.457, -17.359], [5.928, 4.399, -17.346], [2.8, 4.233, -17.342], [5.743, 1.284, -17.346], [7.269, 2.781, -15.575], [1.466, 5.79, -15.572], [4.317, 5.697, -15.558], [7.288, 8.641, -15.558], [4.425, 2.972, -15.531], [7.284, 5.845, -15.466], [1.442, 2.876, -15.454], [1.411, 8.655, -15.231], [4.504, 8.682, -15.044], [4.439, 6.632, -13.103], [4.268, 2.047, -13.076], [0.031, 5.755, -13.031], [8.622, 2.891, -13.024], [2.26, 6.463, -11.575], [6.412, 2.227, -11.535], [2.154, 2.237, -11.519], [6.524, 6.43, -11.506], [2.105, 8.671, -10.067], [6.573, 8.674, -10.058], [2.217, 4.361, -9.927], [6.458, 4.325, -9.898], [4.336, 8.673, -8.546], [0.005, 0.002, -8.434], [0.009, 4.34, -8.439], [4.329, 4.338, -8.336], [4.335, 6.549, -6.909], [4.336, 2.126, -6.911], [-0.001, 6.506, -6.905], [0.005, 2.171, -6.907], [6.504, 2.168, -5.366], [6.504, 6.504, -5.366], [2.168, 2.168, -5.366], [2.168, 6.504, -5.366], [6.504, 4.336, -3.833], [6.504, 8.672, -3.833], [2.168, 4.336, -3.833], [2.168, 8.672, -3.833], [0.0, 0.0, -2.3], [0.0, 4.336, -2.3], [4.336, 0.0, -2.3], [4.336, 4.336, -2.3], [0.0, 2.168, -0.766], [0.0, 6.504, -0.766], [4.336, 2.168, -0.766], [4.336, 6.504, -0.766], [2.168, 6.504, 0.766], [2.168, 2.168, 0.766], [6.504, 6.504, 0.766], [6.504, 2.168, 0.766], [2.168, 8.672, 2.3], [2.168, 4.336, 2.3], [6.504, 8.672, 2.3], [6.504, 4.336, 2.3], [4.336, 4.336, 3.833], [4.336, 0.0, 3.833], [0.0, 4.336, 3.833], [0.0, 0.0, 3.833], [4.336, 6.504, 5.366], [4.336, 2.168, 5.366], [0.0, 6.504, 5.366], [0.0, 2.168, 5.366], [6.539, 2.238, 6.901], [6.518, 6.459, 6.866], [2.118, 2.142, 6.975], [2.146, 6.525, 6.929], [6.81, 8.651, 8.282], [1.918, 4.375, 8.493], [6.81, 4.38, 8.502], [2.003, 8.629, 8.565], [4.362, 4.276, 9.384], [4.477, 8.593, 9.395], [4.407, 6.419, 11.017], [7.681, 7.53, 11.028], [4.41, 2.08, 11.046], [7.684, 2.048, 11.103], [1.504, 4.931, 11.206], [1.763, 7.845, 11.305], [7.399, 4.801, 11.373], [1.676, 2.003, 11.588], [6.136, 6.409, 13.243], [5.95, 3.299, 13.247], [0.128, 0.41, 13.285], [0.363, 3.585, 13.3], [5.991, 0.517, 13.287], [2.933, 6.276, 13.307], [3.171, 0.666, 13.326], [3.133, 3.53, 13.324], [0.231, 6.316, 13.372], [4.643, 4.968, 15.193], [4.484, 7.708, 15.204], [7.523, 2.058, 15.218], [4.567, 2.011, 15.219], [7.381, 4.81, 15.232], [7.435, 7.774, 15.241], [1.598, 1.947, 15.257], [1.719, 7.861, 15.259], [1.675, 4.89, 15.274], [5.91, 3.351, 17.18], [0.122, 0.462, 17.193], [3.03, 6.246, 17.187], [3.214, 0.654, 17.179], [6.092, 6.427, 17.184], [0.315, 3.535, 17.194], [6.003, 0.556, 17.183], [0.218, 6.337, 17.202], [3.123, 3.451, 17.194], [4.561, 2.001, 19.138], [7.447, 7.78, 19.142], [1.673, 4.893, 19.142], [1.734, 7.85, 19.14], [4.624, 4.956, 19.139], [7.514, 2.065, 19.144], [7.388, 4.829, 19.143], [1.608, 1.94, 19.145], [4.498, 7.723, 19.14], [5.908, 3.351, 21.091], [0.13, 0.452, 21.098], [3.024, 6.248, 21.095], [3.217, 0.648, 21.096], [6.097, 6.426, 21.099], [0.324, 3.55, 21.103], [6.0, 0.551, 21.092], [0.225, 6.338, 21.089], [3.125, 3.452, 21.096], [4.57, 2.0, 23.06], [7.43, 7.771, 23.05], [1.696, 4.907, 23.046], [1.746, 7.848, 23.047], [4.635, 4.961, 23.07], [7.505, 2.064, 23.013], [7.38, 4.828, 23.045], [1.63, 1.942, 23.024], [4.492, 7.716, 23.073]]}, "structure_relaxed_in_r2scan": {"lattice_angstrom": [[8.672, 0.0, 0.0], [0.0, 8.672, 0.0], [0.188, 2.016, 42.344]], "species": ["Ti", "Ti", "Al", "Al", "Ti", "Al", "Ti", "Ti", "Ti", "Al", "Al", "Al", "Al", "Al", "Al", "Al", "Sb", "Al", "Sb", "Sb", "Sb", "Sb", "Ga", "Ga", "Ga", "Ga", "Sb", "Sb", "Sb", "Sb", "Ga", "Ga", "Ga", "Ga", "Sb", "Sb", "Sb", "Sb", "Ga", "Ga", "Ga", "Ga", "Sb", "Sb", "Sb", "Sb", "Ga", "Ga", "Ga", "Ga", "Sb", "Sb", "Sb", "Sb", "Ga", "Ga", "Ga", "Ga", "Sb", "Sb", "Sb", "Sb", "Ga", "Ga", "Ga", "Ga", "Sb", "Sb", "Sb", "Sb", "Ga", "Ga", "Ga", "Ga", "Sb", "Sb", "Sb", "Sb", "Ga", "Ga", "Sb", "Sb", "Sb", "Sb", "Al", "Ga", "Ga", "Ga", "Ti", "Ti", "Ti", "Ti", "Al", "Ti", "Ti", "Al", "Al", "Al", "Al", "Al", "Al", "Al", "Al", "Al", "Al", "Al", "Ti", "Ti", "Ti", "Ti", "Ti", "Ti", "Al", "Al", "Al", "Al", "Al", "Al", "Al", "Al", "Al", "Al", "Al", "Al", "Ti", "Ti", "Ti", "Ti", "Ti", "Ti", "Al", "Al", "Al", "Al", "Al", "Al", "Al", "Al", "Al", "Al", "Al", "Al"], "cartesian_positions_angstrom": [[8.61, 7.132, -17.479], [0.162, 1.51, -17.468], [0.023, 4.329, -17.386], [5.795, 7.206, -17.361], [3.017, 7.403, -17.342], [2.97, 1.461, -17.342], [5.947, 4.427, -17.36], [2.783, 4.219, -17.354], [5.73, 1.273, -17.351], [7.273, 2.784, -15.614], [1.464, 5.795, -15.611], [4.3, 5.702, -15.57], [7.286, 8.631, -15.566], [4.442, 2.986, -15.552], [7.287, 5.857, -15.454], [1.424, 2.882, -15.457], [1.373, 8.64, -15.227], [4.523, 8.657, -15.039], [4.43, 6.605, -13.111], [4.276, 2.04, -13.111], [0.029, 5.767, -13.024], [8.63, 2.895, -13.017], [2.264, 6.455, -11.566], [6.408, 2.213, -11.54], [2.17, 2.24, -11.523], [6.508, 6.406, -11.501], [2.099, 8.67, -10.069], [6.576, 8.659, -10.063], [2.216, 4.353, -9.923], [6.46, 4.305, -9.898], [4.336, 8.669, -8.567], [0.004, -0.003, -8.435], [0.008, 4.33, -8.439], [4.329, 4.33, -8.342], [4.335, 6.551, -6.913], [4.335, 2.114, -6.911], [-0.002, 6.5, -6.905], [0.005, 2.165, -6.902], [6.504, 2.168, -5.366], [6.504, 6.504, -5.366], [2.168, 2.168, -5.366], [2.168, 6.504, -5.366], [6.504, 4.336, -3.833], [6.504, 8.672, -3.833], [2.168, 4.336, -3.833], [2.168, 8.672, -3.833], [0.0, 0.0, -2.3], [0.0, 4.336, -2.3], [4.336, 0.0, -2.3], [4.336, 4.336, -2.3], [0.0, 2.168, -0.766], [0.0, 6.504, -0.766], [4.336, 2.168, -0.766], [4.336, 6.504, -0.766], [2.168, 6.504, 0.766], [2.168, 2.168, 0.766], [6.504, 6.504, 0.766], [6.504, 2.168, 0.766], [2.168, 8.672, 2.3], [2.168, 4.336, 2.3], [6.504, 8.672, 2.3], [6.504, 4.336, 2.3], [4.336, 4.336, 3.833], [4.336, 0.0, 3.833], [0.0, 4.336, 3.833], [0.0, 0.0, 3.833], [4.336, 6.504, 5.366], [4.336, 2.168, 5.366], [0.0, 6.504, 5.366], [0.0, 2.168, 5.366], [6.546, 2.243, 6.921], [6.523, 6.442, 6.885], [2.121, 2.145, 6.974], [2.146, 6.535, 6.927], [6.816, 8.641, 8.332], [1.934, 4.383, 8.489], [6.855, 4.366, 8.521], [1.998, 8.64, 8.561], [4.392, 4.32, 9.397], [4.462, 8.558, 9.422], [4.434, 6.418, 11.051], [7.684, 7.542, 11.079], [4.39, 2.085, 11.036], [7.673, 2.087, 11.172], [1.508, 4.945, 11.212], [1.745, 7.828, 11.396], [7.422, 4.816, 11.473], [1.678, 2.023, 11.607], [6.178, 6.423, 13.235], [5.918, 3.276, 13.226], [0.087, 0.405, 13.264], [0.398, 3.606, 13.311], [5.976, 0.517, 13.301], [2.889, 6.291, 13.309], [3.181, 0.68, 13.319], [3.131, 3.541, 13.31], [0.232, 6.314, 13.406], [4.636, 4.979, 15.176], [4.486, 7.704, 15.196], [7.52, 2.062, 15.216], [4.562, 2.016, 15.218], [7.376, 4.802, 15.223], [7.435, 7.785, 15.244], [1.586, 1.945, 15.227], [1.71, 7.871, 15.255], [1.679, 4.894, 15.275], [5.901, 3.357, 17.158], [0.116, 0.474, 17.188], [3.024, 6.243, 17.17], [3.205, 0.667, 17.154], [6.091, 6.437, 17.169], [0.317, 3.536, 17.174], [5.998, 0.565, 17.167], [0.214, 6.342, 17.188], [3.118, 3.451, 17.177], [4.557, 2.006, 19.122], [7.439, 7.786, 19.13], [1.668, 4.898, 19.128], [1.731, 7.855, 19.127], [4.62, 4.957, 19.13], [7.508, 2.068, 19.136], [7.381, 4.832, 19.129], [1.606, 1.944, 19.136], [4.495, 7.728, 19.127], [5.889, 3.343, 21.085], [0.116, 0.446, 21.089], [3.012, 6.246, 21.084], [3.233, 0.666, 21.089], [6.099, 6.442, 21.097], [0.326, 3.564, 21.089], [5.998, 0.56, 21.074], [0.222, 6.341, 21.068], [3.119, 3.455, 21.072], [4.566, 2.003, 23.029], [7.43, 7.782, 23.009], [1.684, 4.905, 23.008], [1.749, 7.865, 23.022], [4.631, 4.962, 23.049], [7.511, 2.077, 23.005], [7.373, 4.822, 23.019], [1.623, 1.941, 22.997], [4.481, 7.723, 23.05]]}}, {"contact_face": "(110)", "contact_strains_percent": [2.4, -3.4], "area_angstrom2": 75.2, "formula": "Al43Ga37Sb32Ti24", "electron_barrier_eV": 0.32, "hole_barrier_eV": 0.22, "interface_energy_J_per_m2": 1.18, "k_mesh": [4, 2, 1], "largest_force_eV_per_angstrom": 0.079, "relaxation_settled": true, "thickest_mixed_layer_angstrom": 1.2, "contact_atoms": 67, "contact_atoms_over_3.6_angstrom_from_the_semiconductors": 40, "structure_from_the_learned_potential": {"lattice_angstrom": [[4.336, 4.336, 0.0], [-8.672, 8.672, 0.0], [1.665, -3.909, 39.594]], "species": ["Al", "Al", "Al", "Al", "Al", "Al", "Ti", "Ti", "Ti", "Al", "Al", "Ga", "Ti", "Ti", "Ti", "Al", "Al", "Al", "Ga", "Ga", "Ga", "Ga", "Sb", "Sb", "Sb", "Sb", "Ga", "Ga", "Ga", "Ga", "Sb", "Sb", "Sb", "Sb", "Ga", "Ga", "Ga", "Ga", "Sb", "Sb", "Sb", "Sb", "Ga", "Ga", "Ga", "Ga", "Sb", "Sb", "Sb", "Sb", "Ga", "Ga", "Ga", "Ga", "Sb", "Sb", "Sb", "Sb", "Ga", "Ga", "Ga", "Ga", "Sb", "Sb", "Sb", "Sb", "Ga", "Ga", "Ga", "Ga", "Sb", "Sb", "Sb", "Sb", "Ga", "Ga", "Ga", "Ga", "Sb", "Sb", "Sb", "Sb", "Ga", "Ga", "Ga", "Al", "Al", "Ga", "Ti", "Ti", "Ti", "Al", "Al", "Al", "Ti", "Ti", "Ti", "Al", "Al", "Al", "Al", "Al", "Al", "Al", "Al", "Al", "Ti", "Ti", "Ti", "Al", "Al", "Al", "Ti", "Ti", "Ti", "Al", "Al", "Al", "Al", "Al", "Al", "Al", "Al", "Al", "Ti", "Ti", "Ti", "Al", "Al", "Al", "Ti", "Ti", "Ti", "Al", "Al", "Al"], "cartesian_positions_angstrom": [[-3.022, 6.526, -15.396], [-0.129, 3.604, -15.394], [-5.9, 9.424, -15.357], [-0.03, 0.842, -14.742], [-2.934, 3.712, -14.745], [-5.806, 6.622, -14.692], [1.523, 5.3, -14.188], [-1.361, 8.152, -14.095], [-4.26, 11.049, -13.998], [-1.168, 5.462, -13.627], [1.706, 2.619, -13.498], [-4.028, 8.338, -13.414], [-3.804, 5.649, -12.981], [-6.741, 8.623, -12.919], [-0.978, 2.831, -12.881], [3.424, 4.415, -12.336], [0.569, 7.25, -12.326], [-2.249, 10.212, -12.217], [0.721, 4.688, -11.738], [-5.07, 10.389, -11.565], [-2.031, 7.093, -11.578], [0.634, 1.738, -10.982], [-2.205, 4.425, -10.502], [-6.37, 8.22, -10.168], [-2.167, 8.968, -9.775], [2.219, 3.672, -9.763], [-0.119, 4.386, -8.524], [-4.183, 4.359, -8.529], [-8.522, 8.741, -8.486], [-4.355, 8.678, -8.361], [-0.034, 2.211, -6.92], [0.009, 6.542, -6.954], [-4.304, 6.481, -6.897], [-4.342, 10.888, -6.894], [-6.504, 6.504, -5.366], [2.168, 2.168, -5.366], [-2.168, 2.168, -5.366], [-2.168, 6.504, -5.366], [-6.504, 8.672, -3.833], [2.168, 4.336, -3.833], [-2.168, 4.336, -3.833], [-2.168, 8.672, -3.833], [-4.336, 4.336, -2.3], [-4.336, 8.672, -2.3], [0.0, 0.0, -2.3], [0.0, 4.336, -2.3], [-4.336, 6.504, -0.766], [-4.336, 10.84, -0.766], [0.0, 2.168, -0.766], [0.0, 6.504, -0.766], [-2.168, 2.168, 0.766], [-2.168, 6.504, 0.766], [-6.504, 6.504, 0.766], [2.168, 2.168, 0.766], [-2.168, 4.336, 2.3], [-2.168, 8.672, 2.3], [-6.504, 8.672, 2.3], [2.168, 4.336, 2.3], [0.0, 0.0, 3.833], [0.0, 4.336, 3.833], [-4.336, 4.336, 3.833], [-4.336, 8.672, 3.833], [0.0, 2.168, 5.366], [0.0, 6.504, 5.366], [-4.336, 6.504, 5.366], [-4.336, 10.84, 5.366], [-6.487, 6.542, 6.898], [2.144, 2.198, 6.85], [-2.179, 2.135, 6.966], [-2.148, 6.48, 6.896], [-6.551, 8.749, 8.397], [-2.108, 8.675, 8.392], [1.995, 4.245, 8.501], [-2.074, 4.346, 8.518], [-4.437, 12.817, 9.855], [-4.316, 8.856, 9.829], [-4.277, 4.484, 9.933], [-0.075, 4.087, 10.331], [-4.336, 6.762, 11.349], [-3.72, 10.874, 11.446], [-0.724, 1.722, 11.496], [0.254, 7.426, 12.21], [0.25, 4.546, 12.801], [-2.398, 7.235, 13.067], [-5.527, 10.11, 13.11], [-2.338, 4.628, 13.736], [0.589, 1.644, 13.743], [-5.272, 7.34, 13.83], [2.14, 6.163, 14.125], [-3.649, 11.817, 14.308], [-0.757, 9.006, 14.398], [2.33, 3.475, 14.773], [-3.442, 9.154, 14.837], [-0.54, 6.326, 14.96], [-0.348, 3.666, 15.445], [-6.136, 9.382, 15.461], [-3.214, 6.5, 15.577], [-0.255, 0.841, 16.066], [-3.105, 3.741, 16.118], [-6.049, 6.59, 16.17], [1.342, 5.283, 16.703], [-4.496, 11.053, 16.742], [-1.581, 8.167, 16.804], [-4.377, 8.269, 17.399], [1.397, 2.496, 17.349], [-1.466, 5.363, 17.419], [-7.164, 8.372, 18.02], [-1.365, 2.588, 18.031], [-4.267, 5.483, 18.064], [-2.623, 10.025, 18.651], [3.17, 4.248, 18.601], [0.292, 7.134, 18.627], [-5.304, 10.238, 19.194], [0.498, 4.452, 19.189], [-2.398, 7.337, 19.224], [-5.183, 7.458, 19.846], [0.601, 1.676, 19.822], [-2.287, 4.561, 19.852], [-3.637, 11.889, 20.473], [2.145, 6.108, 20.483], [-0.745, 8.994, 20.506], [-3.534, 9.093, 21.136], [2.241, 3.326, 21.108], [-0.645, 6.205, 21.142], [-6.317, 9.207, 21.752], [-0.536, 3.432, 21.758], [-3.42, 6.319, 21.779], [-6.104, 6.521, 22.352], [-0.33, 0.748, 22.335], [-3.217, 3.642, 22.357], [-4.457, 11.069, 22.91], [1.321, 5.296, 22.939], [-1.55, 8.172, 22.966], [-4.335, 8.285, 23.58], [1.433, 2.516, 23.537], [-1.453, 5.402, 23.607]]}, "structure_relaxed_in_r2scan": {"lattice_angstrom": [[4.336, 4.336, 0.0], [-8.672, 8.672, 0.0], [1.629, -3.907, 39.626]], "species": ["Al", "Al", "Al", "Al", "Al", "Al", "Ti", "Ti", "Ti", "Al", "Al", "Ga", "Ti", "Ti", "Ti", "Al", "Al", "Al", "Ga", "Ga", "Ga", "Ga", "Sb", "Sb", "Sb", "Sb", "Ga", "Ga", "Ga", "Ga", "Sb", "Sb", "Sb", "Sb", "Ga", "Ga", "Ga", "Ga", "Sb", "Sb", "Sb", "Sb", "Ga", "Ga", "Ga", "Ga", "Sb", "Sb", "Sb", "Sb", "Ga", "Ga", "Ga", "Ga", "Sb", "Sb", "Sb", "Sb", "Ga", "Ga", "Ga", "Ga", "Sb", "Sb", "Sb", "Sb", "Ga", "Ga", "Ga", "Ga", "Sb", "Sb", "Sb", "Sb", "Ga", "Ga", "Ga", "Ga", "Sb", "Sb", "Sb", "Sb", "Ga", "Ga", "Ga", "Al", "Al", "Ga", "Ti", "Ti", "Ti", "Al", "Al", "Al", "Ti", "Ti", "Ti", "Al", "Al", "Al", "Al", "Al", "Al", "Al", "Al", "Al", "Ti", "Ti", "Ti", "Al", "Al", "Al", "Ti", "Ti", "Ti", "Al", "Al", "Al", "Al", "Al", "Al", "Al", "Al", "Al", "Ti", "Ti", "Ti", "Al", "Al", "Al", "Ti", "Ti", "Ti", "Al", "Al", "Al"], "cartesian_positions_angstrom": [[-2.998, 6.522, -15.413], [-0.098, 3.6, -15.413], [-5.876, 9.401, -15.378], [-0.001, 0.826, -14.746], [-2.901, 3.703, -14.752], [-5.784, 6.625, -14.695], [1.56, 5.285, -14.218], [-1.342, 8.131, -14.095], [-4.232, 11.017, -14.041], [-1.129, 5.448, -13.615], [1.738, 2.611, -13.516], [-4.007, 8.304, -13.39], [-3.786, 5.63, -13.0], [-6.734, 8.609, -12.927], [-0.952, 2.821, -12.891], [3.464, 4.386, -12.336], [0.596, 7.234, -12.305], [-2.233, 10.201, -12.217], [0.806, 4.648, -11.813], [-5.043, 10.317, -11.615], [-2.009, 7.068, -11.576], [0.64, 1.719, -10.974], [-2.174, 4.418, -10.472], [-6.38, 8.188, -10.145], [-2.184, 8.962, -9.797], [2.143, 3.694, -9.735], [-0.156, 4.378, -8.444], [-4.19, 4.382, -8.544], [-8.556, 8.772, -8.496], [-4.369, 8.704, -8.365], [-0.041, 2.214, -6.876], [0.0, 6.568, -6.942], [-4.308, 6.493, -6.896], [-4.347, 10.911, -6.894], [-6.504, 6.504, -5.366], [2.168, 2.168, -5.366], [-2.168, 2.168, -5.366], [-2.168, 6.504, -5.366], [-6.504, 8.672, -3.833], [2.168, 4.336, -3.833], [-2.168, 4.336, -3.833], [-2.168, 8.672, -3.833], [-4.336, 4.336, -2.3], [-4.336, 8.672, -2.3], [0.0, 0.0, -2.3], [0.0, 4.336, -2.3], [-4.336, 6.504, -0.766], [-4.336, 10.84, -0.766], [0.0, 2.168, -0.766], [0.0, 6.504, -0.766], [-2.168, 2.168, 0.766], [-2.168, 6.504, 0.766], [-6.504, 6.504, 0.766], [2.168, 2.168, 0.766], [-2.168, 4.336, 2.3], [-2.168, 8.672, 2.3], [-6.504, 8.672, 2.3], [2.168, 4.336, 2.3], [0.0, 0.0, 3.833], [0.0, 4.336, 3.833], [-4.336, 4.336, 3.833], [-4.336, 8.672, 3.833], [0.0, 2.168, 5.366], [0.0, 6.504, 5.366], [-4.336, 6.504, 5.366], [-4.336, 10.84, 5.366], [-6.487, 6.541, 6.908], [2.142, 2.199, 6.847], [-2.183, 2.127, 6.978], [-2.148, 6.46, 6.897], [-6.571, 8.754, 8.4], [-2.147, 8.658, 8.39], [1.974, 4.228, 8.507], [-2.053, 4.336, 8.529], [-4.453, 12.762, 9.858], [-4.356, 8.833, 9.849], [-4.292, 4.471, 9.885], [-0.079, 3.995, 10.387], [-4.334, 6.712, 11.355], [-3.646, 10.843, 11.437], [-0.875, 1.635, 11.486], [0.287, 7.451, 12.214], [0.331, 4.567, 12.817], [-2.392, 7.268, 13.07], [-5.506, 10.125, 13.091], [-2.295, 4.655, 13.684], [0.59, 1.679, 13.672], [-5.269, 7.371, 13.81], [2.161, 6.18, 14.107], [-3.616, 11.816, 14.324], [-0.741, 9.041, 14.363], [2.346, 3.484, 14.726], [-3.436, 9.156, 14.802], [-0.517, 6.343, 14.923], [-0.335, 3.684, 15.428], [-6.114, 9.405, 15.469], [-3.191, 6.519, 15.57], [-0.231, 0.841, 16.036], [-3.086, 3.75, 16.086], [-6.044, 6.608, 16.153], [1.355, 5.285, 16.689], [-4.487, 11.072, 16.738], [-1.578, 8.19, 16.787], [-4.368, 8.276, 17.394], [1.4, 2.499, 17.347], [-1.46, 5.369, 17.408], [-7.164, 8.381, 18.015], [-1.363, 2.584, 18.01], [-4.268, 5.489, 18.036], [-2.616, 10.033, 18.642], [3.174, 4.253, 18.59], [0.299, 7.141, 18.612], [-5.295, 10.256, 19.184], [0.496, 4.463, 19.182], [-2.382, 7.34, 19.208], [-5.176, 7.464, 19.846], [0.602, 1.682, 19.822], [-2.283, 4.561, 19.849], [-3.643, 11.899, 20.48], [2.143, 6.111, 20.483], [-0.738, 8.997, 20.5], [-3.53, 9.091, 21.136], [2.239, 3.326, 21.116], [-0.645, 6.203, 21.147], [-6.319, 9.203, 21.758], [-0.539, 3.423, 21.774], [-3.428, 6.312, 21.788], [-6.103, 6.514, 22.367], [-0.336, 0.747, 22.347], [-3.219, 3.636, 22.376], [-4.45, 11.069, 22.925], [1.322, 5.302, 22.963], [-1.548, 8.175, 22.966], [-4.332, 8.277, 23.593], [1.425, 2.516, 23.556], [-1.453, 5.395, 23.617]]}}], "notes_on_the_results": {"notes": ["in cell 2 the two interfaces together are rich in the semiconductor's anions, as the search could choose among a face's endings and add atoms; a real contact with fewer to draw on could have another barrier", "the chemical potentials given are in the middle of the range that the two crystals allow; the search could add or remove atoms at those, as if from a reservoir, and the interface energy includes what that gained; had the two crystals been their only source, with pure elements left over, the same cells would give about 1.3 J/m², or less if those elements reacted in turn", "at electron barriers under 0.20 eV the Fermi level is inside r²SCAN's own conduction band, whose electrons may hold the barrier up", "the calculated gap is 0.2 to 0.4 eV narrower than the measured one"]}, "run_times": ["structure search with the learned potential PET-MAD, 3 runs (136 to 153 atoms): 808 to 900 s each on 16 vCPUs (AMD EPYC).", "r²SCAN relaxation in our DFT code, 3 runs (136 to 153 atoms): 122 to 138 s each on 16 vCPUs (AMD EPYC).", "r²SCAN single point in our DFT code (153 atoms): 921 s on 16 vCPUs (AMD EPYC).", "r²SCAN single point in our DFT code, 2 runs (136 to 142 atoms): 87 to 203 s each on 16 vCPUs (AMD EPYC)."]}